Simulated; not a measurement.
{"formula": "LiAc2TaS6", "space_group": "R-3", "property": "relaxed structure and formation energy", "method": {"name": "r²SCAN", "program": "dft", "known_error": "On compounds other than oxides and halides in our tests, it missed measured formation enthalpies by 0.06 eV per atom and volumes by 1.6% on average."}, "notes": ["A learned potential took the relaxation's first steps, and DFT finished it. No distortion of lower symmetry was looked for, except any that an order of spins or orbitals brings, so the crystal may be unstable against one.", "The values with spin–orbit coupling rest on a further run, with no atom moved. All the others leave it out.", "The hull is built from a list of measured and predicted phases of these elements, in the same method. Most of those were relaxed by a learned potential and then loosely by DFT, which in a few left the potential's cell as it was.", "In our tests the cohesive energies of 22 transition metals missed by 0.4 eV per atom on average, and a compound carries its elements' errors in proportion.", "Through its 6 S, Li shares faces with 2 Ac, edges with 6 Ac, and corners with 6 Ta. Through its 9 S, Ac shares faces with 1 Li and 1 Ta, edges with 3 Li, 6 Ac and 3 Ta, and corners with 6 Ac. Through its 6 S, Ta shares faces with 2 Ac, edges with 6 Ac, and corners with 6 Li.", "The formation energy is relative to bcc Li, fcc Ac, bcc Ta and orthorhombic S₈.", "Our list of phases has no other structure of this formula, so none was compared.", "Actinium has no stable isotope, so this crystal is radioactive.", "The gap in r²SCAN is typically 20 to 30% too narrow, by our tests."], "values": {"formation_energy_eV_per_atom": -1.889, "energy_above_hull_meV_per_atom": 10, "cohesive_energy_eV_per_atom": 5.32, "band_gap_eV": 1.21, "gap_is_direct": false, "least_direct_gap_eV": 1.31, "density_g_per_cm3": 6.16, "volume_Å3_per_atom": 22.5, "magnetic_order": "none", "formation_energy_with_spin_orbit_eV_per_atom": -1.884, "band_gap_with_spin_orbit_eV": 1.18, "least_direct_gap_with_spin_orbit_eV": 1.26, "dimensions_of_bonding": 3, "is_polar": false, "nearest_neighbours_Å": {"Ta–S": 2.43, "Li–S": 2.52, "Ac–S": 2.96}, "neighbours": {"Li": "6 S at 2.52 Å [LiS₆ octahedron, angles 84 to 96°]", "Ac": "9 S (3 at 2.96, 3 at 3.35 and 3 at 3.41 Å) [3 more S at 4.04 Å]", "Ta": "6 S at 2.43 Å [TaS₆ octahedron]", "S": "1 Ta at 2.43 Å, 1 Li at 2.52 Å and 3 Ac (1 at 2.96, 1 at 3.35 and 1 at 3.41 Å)"}, "shortest_distances_of_other_pairs_Å": {"Li–Ac": 3.93}, "lowest_mixture_of_other_formulas": [{"formula": "AcS2", "space_group": "Pnma", "share_of_atoms": 0.36, "formation_energy_eV_per_atom": -2.175, "structure_is_by_analogy": true}, {"formula": "LiTa2S4", "space_group": "Pnnm", "share_of_atoms": 0.28, "formation_energy_eV_per_atom": -1.383, "structure_is_by_analogy": true}, {"formula": "Ac2S3", "space_group": "Pnma", "share_of_atoms": 0.2, "formation_energy_eV_per_atom": -2.536, "structure_is_by_analogy": true}, {"formula": "Li3TaS4", "space_group": "I-43m", "share_of_atoms": 0.16, "formation_energy_eV_per_atom": -1.388, "structure_is_by_analogy": true}], "energy_above_that_mixture_meV_per_atom": 10}, "structure": {"cell": {"a": 6.993, "c": 15.936}, "sites": [["Li", "3a", 0, 0, 0], ["Ac", "6c", 0, 0, 0.2468], ["Ta", "3b", 0, 0, 0.5], ["S", "18f", 0.0123, 0.4285, 0.2521]], "relaxed_in": "r²SCAN", "before_relaxation": {"source": "a calculated one from the Alexandria database", "space_group": "R-3", "cell": {"a": 7.018, "c": 15.882}, "sites": [["Li", "3a", 0, 0, 0], ["Ac", "6c", 0, 0, 0.2476], ["Ta", "3b", 0, 0, 0.5], ["S", "18f", 0.0129, 0.4266, 0.2528]]}}, "notes_on_the_results": {"notes": ["No moments survive from a start with parallel spins.", "The band gap is indirect, from Γ to the zone-boundary point k = (0, 0.5, 1). The least direct gap lies at Γ. Here k is in the reciprocal axes of the conventional cell."]}, "run_times": {"relaxation_and_ground_state": ["The learned potential PET-MAD, first guess at the structure, which DFT may not use (10 atoms): 11 s on 4 vCPUs (AMD EPYC).", "r²SCAN single point, 3 runs (10 atoms): from 7 s (3×3×3 k-mesh) to 28 s (50 k-points, spin-polarised) on 4 vCPUs (Intel Xeon), summing to 56 s.", "r²SCAN relaxation (10 atoms, 50 k-points, 5 steps): 33 s on 4 vCPUs (Intel Xeon).", "r²SCAN single point with band energies, 2 runs (10 atoms, 50 k-points): 10 s (bands at 10 k-points) and 12 s (bands at 41 k-points) on 4 vCPUs (Intel Xeon).", "r²SCAN+SOC single point with band energies (10 atoms, 3×3×3 k-mesh, bands at 8 k-points): 48 s on 4 vCPUs (Intel Xeon).", "Together these used 11 vCPU-minutes."]}}